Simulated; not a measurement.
{"formula": "Tl2Np2PuS6", "space_group": "C2/m", "property": "Bader charges", "method": {"name": "r²SCAN+rVV10, with Bader's analysis of the density", "program": "our DFT code", "known_error": "In our tests on over 100 crystals, our DFT code's and VASP's mean charges of an element differed by 0.01 e in the median, and by about 0.3 e at most, in perchlorates, where our DFT code's match a calculation with all the electrons."}, "notes": ["A Bader charge is not an oxidation state: in a salt it's usually smaller, and in an alloy it also counts how the atoms share the space.", "Our own script averages the atoms' charges, and gives any maximum of the density on a bond between two like atoms of a non-metal or metalloid to those atoms.", "Electrons between the atoms, as in an electride, count as an atom's unless the density has a maximum there.", "The values leave out spin–orbit coupling.", "The remaining notes are on the crystal's structure and ground state.", "A partly filled 5f shell has several states in r²SCAN, and a calculation can end in one that is up to 0.1 eV per atom above the lowest, with another gap and another ranking of the magnetic orders.", "The ground state's moments on neptunium and plutonium are the spins alone, without the orbital moments that spin–orbit coupling brings. The real moments on neptunium and plutonium, and their order, may be quite different, or they may vanish.", "r²SCAN+rVV10 can give a metal moments that are too large, or that the real one lacks, and can choose the wrong order."], "caution": "The crystal's structure or ground state is in some doubt; see the notes after the results.", "structure": {"cell": {"a": 7.035, "b": 12.184, "c": 7.742, "beta": 107.62}, "sites": [["Tl", "4g", 0, 0.1677, 0], ["Np", "4h", 0, 0.3341, 0.5], ["Pu", "2c", 0, 0, 0.5], ["S", "4i", 0.2628, 0, 0.3017], ["S", "8j", 0.2309, 0.1665, 0.6973]], "relaxed_in": "r²SCAN+rVV10", "starting_structure": "a calculated one from the Alexandria database"}, "values": {"mean_charges_e": {"Tl": 0.62, "Np": 1.93, "Pu": 1.86, "S": -1.16}, "mean_basin_volumes_Å3": {"Tl": 32.0, "Np": 20.4, "Pu": 19.8, "S": 30.5}}, "ground_state": {"method": "r²SCAN+rVV10", "program": "our DFT code", "energy_above_hull_meV_per_atom": 59, "magnetic_order": "antiferromagnetic"}, "notes_on_the_results": {"notes": ["The basins leave out 3% of the cell, where the density is under 0.001 electrons per bohr³.", "The remaining notes are on the crystal's structure and ground state.", "In its magnetic order, a distortion shifts atoms by up to 0.01 Å, which is averaged out in the structure that is given.", "r²SCAN puts the filled 5f levels of neptunium and plutonium too high and the empty ones too low, which can close a gap.", "Spin–orbit coupling takes the ground state's density of states at the Fermi level from 0.24 to 0.49 per eV per atom."]}, "run_times": {"this_property": ["Our DFT code, r²SCAN+rVV10 single point with Bader charges (22 atoms, 147 k-points, spin-polarised): 10 min on 32 vCPUs (Intel Xeon)."]}}